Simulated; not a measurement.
{"formula": "Pd13Bi3", "space_group": "Amm2", "property": "plasma frequency and Fermi velocity", "method": {"name": "r²SCAN", "program": "The DFT code and BoltzTraP2 26.3.1", "known_error": "In our tests on 28 metals, its plasma frequencies missed the measured ones by 13% in the median and were mostly too high, most of all in the magnets Fe and FeSn, at 1.7 and 2.6 times the measured."}, "notes": ["BoltzTraP2 interpolated the bands from 942 irreducible k-points. The sums over the Fermi surface are at 300 K, without spin–orbit coupling. The plasma frequency is Drude's, unscreened. All electrons are taken to have one mean free path λ, which isn't calculated. Correlations that make electrons heavier are left out."], "structure": {"cell": {"a": 8.285, "b": 7.891, "c": 8.188}, "sites": [["Pd", "2a", 0, 0, 0], ["Pd", "2a", 0, 0, 0.49], ["Pd", "2b", 0.5, 0, 0.4937], ["Pd", "4c", 0.2452, 0, 0.2604], ["Pd", "4d", 0, 0.2409, 0.2474], ["Pd", "4e", 0.5, 0.2274, 0.7674], ["Pd", "8f", 0.2472, 0.2437, 0.9995], ["Bi", "2b", 0.5, 0, 0.0566], ["Bi", "4c", 0.2319, 0, 0.731]], "relaxed_in": "r²SCAN", "starting_structure": "a calculated one from the Alexandria database"}, "values": {"plasma_frequency_eV": 2.6, "rms_fermi_velocity_1e5_m_per_s": 3.3, "resistivity_times_mean_free_path_1e-16_ohm_m2": 26.0, "lowest_plasma_frequency_eV": 2.36, "highest_plasma_frequency_eV": 2.97, "resistivity_times_mean_free_path_along_best_axis_1e-16_ohm_m2": 21.1, "resistivity_times_mean_free_path_along_worst_axis_1e-16_ohm_m2": 29.7}, "ground_state": {"method": "r²SCAN", "program": "dft", "energy_above_hull_meV_per_atom": 25, "magnetic_order": "none"}, "notes_on_the_results": {"notes": ["The plasma frequency is 2.97 eV along b, 2.41 along c and 2.36 along a, with a root mean square of 2.60. On their own k-mesh, these sums have 0.40 states per eV and atom at the Fermi level.", "The resistivity times λ is 21.1 × 10⁻¹⁶ Ω m² along b, 29.1 along a and 29.7 along c, with a harmonic mean of 26.0."]}, "run_times": {"this_property": ["r²SCAN single point with band energies, 8 runs (16 atoms, 192 k-points): from 23 s (bands at 55 k-points) to 79 s (bands at 320 k-points) on 16 vCPUs (AMD EPYC), summing to 8.2 min.", "BoltzTraP2, band interpolation and Boltzmann transport, 4 runs (16 atoms, 10 bands): from 3 s (55 irreducible k-points) to 9 s (942 irreducible k-points) on 4 vCPUs (AMD EPYC), summing to 19 s.", "Together these used 2.2 vCPU-hours."]}}